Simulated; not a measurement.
{"formula": "VNiP", "space_group": "Pnma", "property": "dilute substitutional solute", "of": {"solute": "Se"}, "method": {"name": "r²SCAN supercell, relaxed in a fixed cell and corrected for its strain", "program": "dft", "known_error": "In pure non-magnetic metals, plain r²SCAN missed 22 measured heats of solution by 0.13 eV on average and up to 0.5, 32 changes of volume by 0.6 Å³ and up to 3.8, with transition metals' the worst, and 18 bindings with a vacancy by 0.07 eV and up to 0.2, and all three heats at saturation were 0.3 to 0.7 eV too high; no compound was checked; no magnet was checked in this functional."}, "notes": ["One atom of Se took the place of one of P or V or Ni in an antiferromagnetic supercell of 96 atoms that repeats every 9.6 Å, and the atoms were relaxed in the fixed cell. Each of three unlike sites was calculated."], "caution": "The crystal's structure or ground state is in some doubt; see the notes after the results.", "structure": {"cell": {"a": 5.85, "b": 3.515, "c": 6.807}, "sites": [["V", "4c", 0.0273, 0.25, 0.1686], ["Ni", "4c", 0.1437, 0.25, 0.5649], ["P", "4c", 0.2654, 0.25, 0.8748]], "relaxed_in": "r²SCAN", "starting_structure": "a calculated one from the Materials Project"}, "values": {"replaces": "P", "heat_of_solution_from_its_element_eV": 0.06, "chemical_potential_of_the_replaced_atom_for_that_heat_from_its_element_eV": -1.81, "heat_of_solution_at_saturation_eV": 1.54, "change_of_volume_Å3_per_solute_atom": 6.2}, "ground_state": {"method": "r²SCAN", "program": "dft", "energy_above_hull_meV_per_atom": 0, "magnetic_order": "antiferromagnetic"}, "notes_on_the_results": {"notes": ["Its heat of solution on P is 0.06 eV, counted from trigonal Se (space group P3_121). That is for the growth of the host that favours the solute most, with a chemical potential, counted from the element at 0 K, of −1.81 eV for P, in equilibrium with solid V₅Ni₄P₄ (structure by analogy) and solid VNi₃ from the Materials Project. The heat would be 2.70 eV on V and 4.06 eV on Ni, in the growth that favours each. So those differences needn't be site preferences. The Se prefers the site of P to that of V by 3.48 eV where the host is grown poorest in P, and the site of P to that of V by 1.24 eV where it is poorest in V or Ni. At saturation the heat on P is 1.54 eV, with chemical potentials, counted from the elements at 0 K, of −1.32 eV for Se and −1.66 eV for P, in equilibrium with solid Ni₃P from the Materials Project, solid VNi₃ from the Materials Project and solid VSe from the Materials Project. The higher the heat at saturation, the less dissolves.", "With the Se on P, relaxing moves the nearest atoms: 4 Ni by 0.08 Å outwards on average; 5 V by 0.06 Å outwards on average. The Se ends 0.03 Å off the site, and as nearest neighbours has 4 Ni at 2.30 to 2.34 Å and 5 V at 2.49 to 2.61 Å. By the cell's stress and the host's bulk modulus, each atom of Se would swell the crystal by 6.2 Å³, or 53% of a mean atom's volume. For the fixed cell's strain, 0.01 eV has been taken off its energy there. The Se itself has next to no moment. The cell has a net moment of 0.28 μB.", "On V the Se would change the volume by +10.6 Å³, ends 0.58 Å off the site, and has 3 P at 2.31 to 2.75 Å, 2 Ni at 2.40 to 2.43 Å and 2 V at 2.50 Å. On Ni it would change the volume by +14.9 Å³, ends 0.51 Å off the site, and has 4 P at 2.27 to 2.68 Å and 4 V at 2.47 to 2.56 Å.", "No site between the atoms was calculated. Each cell was relaxed again after the Se had been pushed 0.3 Å off its place, so that no symmetry could hold it. That gained no more than 0.02 eV. A lower form may still have been missed. Zero-point motion and the entropy of vibrations are left out.", "The remaining notes are on the crystal's structure and ground state.", "Only some starts reach its moments, and DFT often gives such a metal moments that the real one lacks, so this one's may not be real."]}, "run_times": {"this_property": ["Choice of a supercell: 2 s on 16 vCPUs (AMD EPYC).", "r²SCAN single point (24 atoms, 576 k-points, spin-polarised): 30 s on 16 vCPUs (AMD EPYC 9R45).", "r²SCAN single point, 2 runs (24 atoms, 576 k-points, spin-polarised): 72 s to 2.0 min each on 16 vCPUs (Intel Xeon).", "r²SCAN single point, 3 runs (96 atoms, 144 k-points, spin-polarised): 11 to 17 min each on 32 vCPUs (Intel Xeon), summing to 41 min.", "r²SCAN relaxation in a fixed cell, 9 runs (96 atoms, 16 k-points, spin-polarised): from 4.8 min (5 steps) to 13 min (6 steps) on 16 vCPUs (Intel Xeon), summing to 71 min.", "Together these used 42 vCPU-hours.", "Its runs, timed or not, include those on the perfect crystal, but not any shared ones behind its elements' energies and its competing phases."]}}